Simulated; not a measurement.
{"formula": "Eu(BH4)2", "space_group": "Pbcn", "property": "Mössbauer parameters", "of": {"nucleus": "151Eu"}, "method": {"name": "r²SCAN", "program": "dft", "known_error": "In our tests its isomer shifts missed 26 measured ones by 1.3 mm/s on average, of a range of 14."}, "notes": ["The parameters are for atoms at rest. Velocities are for the γ ray of 21.54 keV. The coupling is eQVzz, for the ground level's tabulated quadrupole moment Q of +903 mb (Stone, IAEA, INDC(NDS)-0833, 2021).", "The isomer shift is against EuF₃, from the density at the nucleus by a straight line that is fitted to the measured shifts of 26 sites. It spreads the shifts of Eu(II) about half as widely again as they are measured. For Eu(III) it has held only in oxides and a fluoride. Beside Cl and Br, r²SCAN left that ion partly divalent, and its shift 4 mm/s too low. We haven't compared this nucleus's calculated couplings with measured ones.", "Spin–orbit coupling is left out, which can move the gradients at and beside Eu. In our tests it moved some heavy elements' by next to nothing, and Bi's in Bi₂Se₃ by over half.", "The gradients are those of the magnetic state, whose order, uneven filling of the orbitals or slight distortion can give a site a gradient or an asymmetry that the structure's symmetry forbids.", "The line was fitted to shifts from −13.6 to +0.8 mm/s, so one outside that range may be further off.", "The remaining notes are on the crystal's structure and ground state.", "r²SCAN can make the volume of a compound of divalent Eu 5% too small.", "r²SCAN puts europium's filled 4f states too high, so the real gap may be much wider than r²SCAN's.", "r²SCAN can choose the wrong magnetic order, or give one to a crystal that really has none."], "caution": "The crystal's structure or ground state is in some doubt; see the notes after the results.", "structure": {"cell": {"a": 6.654, "b": 8.569, "c": 7.368}, "sites": [["Eu", "4c", 0, 0.1362, 0.25], ["B", "8d", 0.2546, 0.4009, 0.0938], ["H", "8d", 0.1662, 0.319, 0.985], ["H", "8d", 0.2843, -0.0372, 0.5622], ["H", "8d", 0.2094, 0.3734, 0.2509], ["H", "8d", 0.0637, 0.1228, 0.5838]], "relaxed_in": "r²SCAN", "starting_structure": "a calculated one from the Materials Project"}, "values": {"sites": {"Eu": {"isomer_shift_mm_per_s": -14.4, "quadrupole_coupling_mm_per_s": 9.53, "Vzz_1e21_V_per_m2": 7.58, "asymmetry": 0.38, "Vzz_axis": "at 62° to its shortest bond (to H)"}}}, "ground_state": {"method": "r²SCAN", "program": "dft", "energy_above_hull_meV_per_atom": 6, "magnetic_order": "ferromagnetic"}, "notes_on_the_results": {"notes": ["No hyperfine field is given, since in our tests at Eu and Gd its contact part was 3 to 8 times the whole measured field.", "The remaining notes are on the crystal's structure and ground state.", "The crystal lies 6 meV per atom above another structure of this formula, one built by analogy with a form of CaB₂H₈, in space group C2/c."]}, "run_times": {"this_property": ["r²SCAN single point with electric field gradients (44 atoms, 96 k-points, spin-polarised): 27 s on 16 vCPUs (AMD EPYC)."]}}